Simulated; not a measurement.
{"formula": "In5Cl9", "space_group": "R-3c", "property": "band gap under pressure", "method": {"name": "r²SCAN+rVV10, from cells of slightly less and more volume with the shape and atoms relaxed, at 0 K", "program": "dft", "known_error": "In our tests of r²SCAN on nine mostly stiff crystals without moments, the gap's dE/d ln V was on average 1.0 eV from the measured one and its dE/dP 7 meV per GPa, though a soft crystal's error per GPa can be many times that."}, "notes": ["The remaining notes are on the crystal's structure and ground state.", "The gap of a halide in r²SCAN+rVV10 is typically 25 to 35% too narrow, by our tests."], "caution": "Some of these results are doubtful; see the notes after them.", "structure": {"cell": {"a": 12.248, "c": 17.315}, "sites": [["In", "12c", 0, 0, 0.1465], ["In", "18e", 0.3216, 0, 0.25], ["Cl", "18e", 0.8414, 0, 0.25], ["Cl", "36f", 0.0101, 0.1835, 0.4144]], "relaxed_in": "r²SCAN+rVV10", "starting_structure": "a measured one from the Crystallography Open Database"}, "values": {"gap_slope_with_pressure_meV_per_GPa": -134, "gap_slope_with_log_volume_eV": 2.67, "least_direct_gap_slope_with_log_volume_eV": 2.54, "hydrostatic_bulk_modulus_GPa": 20.0}, "ground_state": {"method": "r²SCAN+rVV10", "program": "dft", "energy_above_hull_meV_per_atom": 19, "band_gap_eV": 3.08, "magnetic_order": "none"}, "notes_on_the_results": {"notes": ["With 2% less and more volume (steps of 0.02 in ln V), and the shape and atoms relaxed, the pressure changes by +0.44 and −0.36 GPa, which is a bulk modulus of 20.0 GPa. Each 1% of volume changes a by 0.28% and c by 0.45%.", "The r²SCAN+rVV10 gap changes by −55 meV when squeezed and by +52 meV when stretched, so dE/d ln V is 2.67 eV and dE/dP is −133.9 meV per GPa.", "The least direct gap changes by −53 meV when squeezed and by +49 meV when stretched, so its dE/d ln V is 2.54 eV and its dE/dP is −127.4 meV per GPa.", "Its elastic constants didn't settle whether the structure is mechanically stable, and these results are for it with its symmetry kept."]}, "run_times": {"this_property": ["r²SCAN+rVV10 relaxation in a fixed cell, 5 runs (28 atoms, 54 k-points): from 8 s (1 step) to 35 s (6 steps) on 16 vCPUs (AMD EPYC), summing to 1.7 min.", "r²SCAN+rVV10 single point with band energies, 3 runs (28 atoms, 3×3×3 k-mesh, bands at 12 k-points): 10 to 11 s each on 16 vCPUs (AMD EPYC), summing to 32 s.", "Together these used 35 vCPU-minutes."]}}